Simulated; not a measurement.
{"formula": "RaMnH9", "space_group": "P6_3/mmc", "property": "relaxed structure and formation energy", "method": {"name": "r²SCAN", "program": "dft", "known_error": "On compounds other than oxides and halides in our tests, it missed measured formation enthalpies by 0.06 eV per atom and volumes by 1.6% on average."}, "notes": ["DFT took every step of the relaxation. No distortion of lower symmetry was looked for, except any that an order of spins or orbitals brings, so the crystal may be unstable against one.", "The values with spin–orbit coupling rest on a further run, with no atom moved. All the others leave it out.", "The hull is built from a list of measured and predicted phases of these elements, in the same method. Most of those were relaxed by a learned potential and then loosely by DFT, which in a few left the potential's cell as it was.", "In our tests the cohesive energies of 22 transition metals missed by 0.4 eV per atom on average, and a compound carries its elements' errors in proportion.", "The formation energy leaves out zero-point energy, which matters with so much hydrogen.", "A label such as H1 counts that element's sites, in the structure's order.", "The formation energy is relative to bcc Ra, antiferromagnetic δ-Mn (lower in r²SCAN than its usual form) and H₂ molecules.", "Our list of phases has no other structure of this formula, so none was compared.", "Nearly all the compounds of Ra from which the hull is built are copies of like elements' compounds, so a missing competing phase is likelier than usual.", "Radium has no stable isotope, so this crystal is radioactive.", "The gap in r²SCAN is typically 20 to 30% too narrow, by our tests."], "structure": {"cell": {"a": 5.143, "c": 9.605}, "sites": [["Ra", "2a", 0, 0, 0], ["Mn", "2c", "1/3", "2/3", 0.25], ["H", "6h", 0.1644, 0.3288, 0.25], ["H", "12k", 0.4585, 0.917, 0.1394]], "relaxed_in": "r²SCAN", "before_relaxation": {"source": "a guess, made by putting other elements into another crystal's structure, with its cell estimated from like compounds, by learned potentials and a fit to DFT's volumes", "space_group": "P6_3/mmc", "cell": {"a": 5.183, "c": 9.816}, "sites": [["Ra", "2a", 0, 0, 0], ["Mn", "2c", "1/3", "2/3", 0.25], ["H", "6h", 0.1621, 0.3242, 0.25], ["H", "12k", 0.4606, 0.9212, 0.1368]]}}, "values": {"formation_energy_eV_per_atom": -0.179, "energy_above_hull_meV_per_atom": 0, "cohesive_energy_eV_per_atom": 2.52, "band_gap_eV": 3.62, "gap_is_direct": false, "least_direct_gap_eV": 3.82, "density_g_per_cm3": 4.38, "volume_Å3_per_atom": 10.0, "magnetic_order": "none", "formation_energy_with_spin_orbit_eV_per_atom": -0.178, "band_gap_with_spin_orbit_eV": 3.62, "least_direct_gap_with_spin_orbit_eV": 3.82, "dimensions_of_bonding": 3, "is_polar": false, "nearest_neighbours_Å": {"Mn–H": 1.51, "Ra–H": 2.81}, "neighbours": {"Ra": "18 H (6 at 2.81 and 12 at 2.92 Å)", "Mn": "9 H (3 at 1.51 and 6 at 1.54 Å) [MnH₉ tricapped trigonal prism]", "H1": "1 Mn at 1.51 Å and 2 Ra at 2.81 Å", "H2": "1 Mn at 1.54 Å and 2 Ra at 2.92 Å"}, "shortest_distances_of_other_pairs_Å": {"Ra–Mn": 3.82}, "lowest_mixture_of_other_formulas": [{"formula": "H2", "share_of_atoms": 0.455}, {"formula": "Ra2MnH6", "space_group": "Fm-3m", "share_of_atoms": 0.409, "formation_energy_eV_per_atom": -0.409, "structure_is_by_analogy": true}, {"formula": "MnH2", "space_group": "Fm-3m", "share_of_atoms": 0.136, "formation_energy_eV_per_atom": -0.042, "structure_is_by_analogy": true}], "energy_above_that_mixture_meV_per_atom": -6}, "notes_on_the_results": {"notes": ["Through its 18 H, Ra shares faces with 2 Ra and 6 Mn, and edges with 6 Ra. Through its 9 H, Mn shares faces with 6 Ra.", "The relaxed crystal is itself among the listed phases, one built by analogy with a form of BaReH₉.", "No moments survive from a start with parallel spins.", "The band gap is indirect, from a point near k = (0.43, 0, 0) to Γ. The least direct gap lies at Γ. Here k is in the reciprocal axes of the conventional cell."]}, "run_times": {"relaxation_and_ground_state": ["r²SCAN single point, 3 runs (22 atoms): from 9 s (32 k-points) to 23 s (75 k-points, spin-polarised) on 4 vCPUs (Intel Xeon), summing to 45 s.", "r²SCAN relaxation (22 atoms, 75 k-points, 7 steps): 59 s on 4 vCPUs (Intel Xeon).", "r²SCAN single point with band energies (22 atoms, 75 k-points, bands at 49 k-points): 5 s on 16 vCPUs (Intel Xeon).", "r²SCAN single point with band energies (22 atoms, 75 k-points, bands at 12 k-points): 12 s on 4 vCPUs (Intel Xeon).", "r²SCAN+SOC single point with band energies (22 atoms, 32 k-points, bands at 11 k-points): 24 s on 16 vCPUs (Intel Xeon).", "Together these used 15 vCPU-minutes."]}}